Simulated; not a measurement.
{"formula": "Li2La3AmSb2O12", "space_group": "P1", "property": "relaxed structure and formation energy", "method": {"name": "r²SCAN", "program": "dft", "known_error": "On compounds of Pa to Cm in our tests, with or without rVV10, it missed over 50 measured formation enthalpies by 0.07 to 0.08 eV per atom and 147 volumes by 2.2% on average."}, "notes": ["DFT took every step of the relaxation. No distortion of lower symmetry was looked for, except any that an order of spins or orbitals brings, so the crystal may be unstable against one.", "The values with spin–orbit coupling rest on a further run, with no atom moved and the spins started along c. All the others leave it out. With Pa to Cm we haven't tested the coupling's effect on the formation energy against measurement, and it can differ much between functionals and between programs.", "The hull is built from a list of measured and predicted phases of these elements, in the same method. Most of those were relaxed by a learned potential and then loosely by DFT, which in a few left the potential's cell as it was.", "In our tests the cohesive energies of Th to Cm missed by up to 1 eV per atom.", "The density takes Am's mass number as 243.", "A label such as Li1 counts that element's sites, in the structure's order.", "Our list of phases has no other structure of this formula, so none was compared.", "Nearly all the compounds of Am from which the hull is built are copies of like elements' compounds, so a missing competing phase is likelier than usual.", "A partly filled 5f shell has several states in r²SCAN, and a calculation can end in one that is up to 0.1 eV per atom above the lowest, with another gap and another ranking of the magnetic orders. In our tests against measurement, r²SCAN bound trivalent americium too weakly, by about 0.8 eV for each Am atom, and tetravalent by 0.4. So it can make americium divalent where it really isn't.", "The moments on americium are the spins alone, without the orbital moment. In trivalent americium, the usual kind, the orbital moment cancels the spin, so americium may really have no moment.", "Americium has no stable isotope, so this crystal is radioactive.", "Its two gaps alone don't show whether spin–orbit coupling has inverted the bands.", "With spin–orbit coupling a gap in r²SCAN is usually too narrow, unless the bands are inverted, so it needn't be nearer the real one than the gap without.", "r²SCAN can choose the wrong magnetic order, or give one to a crystal that really has none."], "caution": "Some of these results are doubtful; see the notes after them.", "values": {"formation_energy_eV_per_atom": -2.785, "energy_above_hull_meV_per_atom": 14, "cohesive_energy_eV_per_atom": 5.61, "band_gap_eV": 0.73, "gap_is_direct": false, "least_direct_gap_eV": 0.76, "density_g_per_cm3": 7.22, "volume_Å3_per_atom": 12.76, "magnetic_order": "ferromagnetic", "kind_of_order_is_decided_in_this_method": false, "net_moment_μB_per_formula_unit": 6.0, "formation_energy_with_spin_orbit_eV_per_atom": -2.787, "band_gap_with_spin_orbit_eV": 0.48, "dimensions_of_bonding": 3, "is_polar": true, "nearest_neighbours_Å": {"Sb–O": 1.98, "Li–O": 2.08, "Am–O": 2.34, "La–O": 2.41}, "neighbours": {"Li1 and Li2": "6 O at 2.08 to 2.20 Å [LiO₆ octahedron, angles 88 to 94°]", "La1, La2 and La3": "8 O at 2.41 to 2.82 Å [more O from 3.25 Å]", "Am": "8 O at 2.34 to 2.76 Å [2 more O at 3.34 to 3.39 Å]", "Sb1 and Sb2": "6 O at 1.98 to 2.00 Å [SbO₆ octahedron]", "O1 and O6": "1 Sb at 1.98 to 1.99 Å, 1 Li at 2.08 to 2.11 Å, 1 Am at 2.34 to 2.45 Å and 1 La at 2.42 to 2.52 Å", "O2 and O3": "1 Sb at 1.98 to 1.99 Å, 1 Li at 2.15 Å and 3 La (1 at 2.42 and 2 at 2.72 to 2.80 Å)", "O4 and O5": "1 Sb at 1.98 to 2.00 Å, 1 Li at 2.16 Å, 2 La at 2.43 to 2.71 Å and 1 Am at 2.72 to 2.76 Å", "O7 and O12": "1 Sb at 1.99 Å, 1 Li at 2.16 Å and 2 La at 2.41 to 2.51 Å", "O8 and O9": "1 Sb at 1.99 to 2.00 Å, 1 Li at 2.19 to 2.20 Å, 1 Am at 2.38 to 2.39 Å and 2 La at 2.69 to 2.79 Å", "O10 and O11": "1 Sb at 1.98 to 1.99 Å, 1 Li at 2.14 to 2.16 Å, 2 La (1 at 2.42 to 2.43 and 1 at 2.76 to 2.82 Å) and 1 Am at 2.68 to 2.71 Å"}, "shortest_distances_of_other_pairs_Å": {"Li–Am": 3.23, "Am–Sb": 3.25, "Li–La": 3.26, "La–Sb": 3.27, "La–La": 3.91, "Li–Sb": 3.93, "La–Am": 3.94}, "lowest_mixture_of_other_formulas": [{"formula": "LiLa2SbO6", "space_group": "P2_1/c", "share_of_atoms": 0.75, "formation_energy_eV_per_atom": -2.866, "structure_is_from": "the Materials Project"}, {"formula": "Am3SbO7", "space_group": "Cmcm", "share_of_atoms": 0.183, "formation_energy_eV_per_atom": -2.808, "structure_is_by_analogy": true}, {"formula": "Li3SbO4", "space_group": "P2/c", "share_of_atoms": 0.067, "formation_energy_eV_per_atom": -2.022, "structure_is_from": "the Materials Project"}], "energy_above_that_mixture_meV_per_atom": 14}, "structure": {"cell": {"a": 5.598, "b": 5.74, "c": 7.943, "alpha": 89.97, "beta": 90.34, "gamma": 90.42}, "sites": [["Li", "1a", 0, 0, 0], ["Li", "1a", 0.496, 0.5021, 0.5064], ["La", "1a", 0.009, 0.5498, 0.2518], ["La", "1a", 0.4884, 0.0486, 0.2535], ["La", "1a", 0.9881, 0.454, 0.7542], ["Am", "1a", 0.5067, 0.9504, 0.7517], ["Sb", "1a", -0.0006, 0.001, 0.5053], ["Sb", "1a", 0.498, 0.5005, 1.0012], ["O", "1a", 0.098, 0.0294, 0.745], ["O", "1a", 0.1866, 0.2883, 0.4551], ["O", "1a", 0.2094, 0.3098, 0.0469], ["O", "1a", 0.2865, 0.8099, 0.4621], ["O", "1a", 0.3095, 0.7868, 0.0478], ["O", "1a", 0.4125, 0.5324, 0.7604], ["O", "1a", 0.5857, 0.4738, 0.2433], ["O", "1a", 0.6827, 0.2119, 0.952], ["O", "1a", 0.7102, 0.1877, 0.5526], ["O", "1a", 0.7855, 0.6941, 0.9593], ["O", "1a", 0.8073, 0.7167, 0.5532], ["O", "1a", 0.912, 0.9753, 0.2633]], "relaxed_in": "r²SCAN", "before_relaxation": {"source": "a guess, made by putting other elements into another crystal's structure, with its cell estimated from like compounds, by learned potentials and a fit to DFT's volumes", "space_group": "P1", "cell": {"a": 5.584, "b": 5.718, "c": 7.966, "alpha": 90, "beta": 90.35, "gamma": 90.11}, "sites": [["Li", "1a", 0, 0, 0], ["Li", "1a", 0.4982, 0.499, 0.5027], ["La", "1a", 0.0129, 0.5459, 0.2501], ["La", "1a", 0.4863, 0.0439, 0.2521], ["La", "1a", 0.9862, 0.4541, 0.7527], ["Am", "1a", 0.5156, 0.9468, 0.7494], ["Sb", "1a", 0.0003, 0.0004, 0.5031], ["Sb", "1a", 0.4978, 0.4996, 0.9997], ["O", "1a", 0.1049, 0.0325, 0.7407], ["O", "1a", 0.1914, 0.2845, 0.448], ["O", "1a", 0.2131, 0.3039, 0.0498], ["O", "1a", 0.2823, 0.8033, 0.4539], ["O", "1a", 0.3049, 0.782, 0.0543], ["O", "1a", 0.4019, 0.5372, 0.7615], ["O", "1a", 0.596, 0.4679, 0.2393], ["O", "1a", 0.6886, 0.2156, 0.945], ["O", "1a", 0.7153, 0.195, 0.5543], ["O", "1a", 0.7794, 0.7, 0.9504], ["O", "1a", 0.8017, 0.7207, 0.5582], ["O", "1a", 0.9029, 0.9686, 0.2638]]}}, "notes_on_the_results": {"notes": ["Through its 6 O, Li1 shares faces with 2 La, edges with 2 La and 2 Am, and corners with 2 La and 6 Sb. Through its 6 O, Li2 shares faces with 1 La and 1 Am, edges with 4 La, and corners with 1 La, 1 Am and 6 Sb. Through its 8 O, La1 shares faces with 1 Li and 1 Sb, edges with 2 Li, 4 La and 2 Sb, and corners with 1 Li, 2 La, 4 Am and 1 Sb. Through its 8 O, La2 shares faces with 1 Li and 1 Sb, edges with 2 Li, 2 La, 2 Am and 2 Sb, and corners with 1 Li, 6 La and 1 Sb. Through its 8 O, La3 shares faces with 1 Li and 1 Sb, edges with 2 Li, 2 La, 2 Am and 2 Sb, and corners with 1 Li, 4 La, 2 Am and 1 Sb. Through its 8 O, Am shares faces with 1 Li and 1 Sb, edges with 2 Li, 4 La and 2 Sb, and corners with 1 Li, 6 La and 1 Sb. Through its 6 O, Sb1 shares faces with 2 La, edges with 2 La and 2 Am, and corners with 6 Li and 2 La. Through its 6 O, Sb2 shares faces with 1 La and 1 Am, edges with 4 La, and corners with 6 Li, 1 La and 1 Am.", "The formation energy is relative to bcc Li, double hcp La, distorted double hcp Am (antiferromagnetic in r²SCAN, unlike the real metal), rhombohedral Sb and O₂ molecules.", "The relaxed crystal is itself among the listed phases, one built by analogy with a form of Li₂La₃NdSb₂O₁₂.", "The magnetic order is undecided, since the lowest states are too close to rank with confidence.", "The band gap is indirect, from Γ to the zone-boundary point k = (0.5, −0.5, 0). Both edges of the gap belong to the majority spin. The least direct gap within one spin lies at the zone-boundary point k = (0.5, −0.5, 0). r²SCAN puts the filled 5f levels of americium too high and the empty ones too low, so the real gap may be much wider than r²SCAN's, as it was by 1.5 to 2 eV in our tests of three dioxides. Here k is in the reciprocal axes of the conventional cell."]}, "run_times": {"relaxation_and_ground_state": ["r²SCAN single point, 17 runs (spin-polarised): from 49 s (40 atoms, 36 k-points, light settings) to 5.0 min (40 atoms, 80 k-points) on 16 vCPUs, summing to 29 min.", "r²SCAN relaxation (20 atoms, 72 k-points, spin-polarised, 8 steps): 2.7 min on 16 vCPUs (AMD EPYC).", "r²SCAN single point with band energies, 3 runs (20 atoms, spin-polarised): from 72 s (48 k-points, bands at 18 k-points) to 7.3 min (160 k-points, bands at 276 k-points) on 16 vCPUs (Intel Xeon), summing to 12 min.", "r²SCAN+SOC single point with band energies, 2 runs (20 atoms, 48 k-points): 14 min (bands at 18 k-points) and 15 min (with a search for the band edges over many further k-points) on 16 vCPUs.", "Together these used 19 vCPU-hours."]}}